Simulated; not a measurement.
{"formula": "SrAl2O4", "space_group": "Ama2", "property": "refractive index and optical absorption", "method": {"name": "r²SCAN by independent particles, moved to HSE06's gap, without excitons, local fields, phonons or spin–orbit coupling", "program": "dft", "known_error": "In our tests on 54 crystals with direct gaps over 1.2 eV, it missed the refractive index measured below the gap by 3% on average, while Abbe numbers were about a quarter too high, and absorption near the edge was often only half the measured."}, "notes": ["The remaining notes are on the crystal's structure and ground state.", "The gap in r²SCAN is typically 20 to 30% too narrow, by our tests."], "caution": "The crystal's structure or ground state is in some doubt; see the notes after the results.", "structure": {"cell": {"a": 8.49, "b": 8.859, "c": 5.127}, "sites": [["Sr", "4b", 0.25, 0.0043, 0], ["Al", "8c", 0.054, 0.1744, 0.4664], ["O", "4a", 0, 0, 0.3334], ["O", "4b", 0.25, 0.2033, 0.3744], ["O", "8c", 0.0449, 0.1774, 0.8085]], "relaxed_in": "r²SCAN", "starting_structure": "a calculated one from the Open Quantum Materials Database"}, "values": {"refractive_index_at_long_wavelengths": 1.63, "electronic_permittivity": 2.66, "refractive_index_at_589_nm": 1.65, "refractive_index_at_589_nm_by_polarisation": {"along a": 1.64, "along b": 1.65, "along c": 1.64}, "birefringence_at_long_wavelengths": 0.008, "birefringence_at_589_nm": 0.008, "abbe_number": 59, "onset_of_direct_absorption_at_1_per_μm_eV": 6.43, "onset_above_band_gap_eV": 0.87, "onset_of_direct_absorption_at_10_per_μm_eV": 6.98, "direct_absorption_at_589_nm_per_μm": 0, "efficiency_of_an_ideal_solar_cell_0.5_μm_thick_by_direct_absorption_percent": 0.0}, "measured": ["Measured on Sr(AlO2)2 (P21): refractive index 1.663 (at 589 nm, greatest principal value).", "Measured on Sr(AlO2)2 (P21): refractive index 1.649 (at 589 nm, least principal value)."], "ground_state": {"method": "r²SCAN", "program": "dft", "energy_above_hull_meV_per_atom": 15, "magnetic_order": "none"}, "notes_on_the_results": {"notes": ["Every transition is moved up by 1.04 eV, which makes the least direct gap 5.56 eV, as in HSE06. That is also its band gap.", "The transition across r²SCAN's least direct gap, at Γ, is forbidden or nearly so: its Kane energy 2|p|²/m is under 0.01 eV. The first transition at that point whose mean Kane energy is 1 eV or more lies 0.90 eV higher.", "Direct absorption that is under 1 per μm, but can still matter in a thick piece, begins at the least direct gap of 5.56 eV.", "Some polarisation reaches 1 per μm at 6.16 eV, and at 6.51 eV all of them do, a spread of 0.35 eV. By axis, it is first reached at 6.16 eV along a, 6.51 eV along b and 6.45 eV along c.", "Up to 13 eV, the mean ε₂, smoothed, has a peak of 3.3 at 9.6 eV.", "The onsets share the error of HSE06's gap. In our tests on crystals other than halides to which it gave 4 to 6 eV, HSE06 missed 14 measured band gaps by 0.4 eV on average, nearly always too narrow, and 28 edges of absorption by as much, either way.", "The remaining notes are on the crystal's structure and ground state.", "The crystal lies 15 meV per atom above another structure of this formula, a measured one (COD 2002284) in space group P2_1."]}, "run_times": {"this_property": ["HSE06 single point with band energies (14 atoms, 32 k-points, bands at 1 k-point): 20 s on 16 vCPUs (AMD EPYC).", "r²SCAN single point with independent-particle optics, 2 runs (14 atoms, 96 k-points): 17 s (1 k-point for the optics, 37 empty bands) and 1.9 min (52 empty bands) on 4 vCPUs (AMD EPYC).", "Together these used 14 vCPU-minutes."]}}